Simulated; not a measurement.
{"formula": "Cu2AuSn4", "space_group": "R-3m", "property": "optical response and colour of a metal", "method": {"name": "r²SCAN", "program": "dft", "known_error": "In our tests on 21 metals, its reflectance near 633 nm missed the measured one by 4 percentage points in the median, but by 19 to 28 in copper, TiN and AuAl₂, and in an earlier test by 38 in VN."}, "notes": ["The spectrum is that of independent particles, without local fields or spin–orbit coupling. The free electrons' damping isn't calculated, but taken as 0.1 eV. The transitions between bands are smeared by 0.1 eV, and their lifetimes, which would smooth peaks and dips, are left out.", "A reflectance is a flat surface's at normal incidence, and the colour is that of its mirror reflection in daylight. They and ε are means over polarisations. The film is free-standing and has that mean ε, and the sunlight is AM1.5G. The sphere is far smaller than the wavelength, and a value for a range is a mean over photon energy. The dip is the lowest clear local minimum from 390 to 750 nm, and its place is only rough.", "r²SCAN puts the filled d bands of Cu too high, so any transitions from them begin too low, in a true metal by some tenths of an eV.", "The lowest plasmon is taken as the first energy at which ε₁ rises through zero with an ε₂ under 2, or under 5 if that zero is sharp. The strongest peak of energy loss can lie far higher. Over 8 eV ε₁ often grazes zero, so the plasmon can be many eV wide, and another zero could have counted. Its energy hasn't been tested against measurement.", "The remaining notes are on the crystal's structure and ground state.", "r²SCAN puts grey tin, the reference for Sn, about 0.1 eV per atom too far below white tin, the metal (against the real difference in Mehl et al., arXiv:2010.07168). So a metal's formation energy can be about 0.1 eV too high for each Sn atom, as our fit to measured intermetallics also finds, with a wide scatter. That changes its energy above the hull only where elemental Sn is a competing phase."], "values": {"unscreened_plasma_energy_of_free_electrons_eV": 7.32, "least_unscreened_plasma_energy_over_polarisations_eV": 6.65, "polarisation_of_plasmon_and_onset": "across c", "lowest_plasmon_eV": 13.66, "interband_onset_eV": null, "reflectance_percent": {"450 nm": 77, "550 nm": 79, "633 nm": 76, "650 nm": 76}, "permittivity_at_633_nm": {"ε1": -24, "ε2": 28}, "dip_in_reflectance": {"wavelength_nm": 750, "reflectance_percent": 75}, "interband_ε2": {"0.5 eV": 78, "0.75 eV": 54, "1 eV": 49, "1.25 eV": 46, "1.5 eV": 35, "2 eV": 27, "3 eV": 8.2, "5 eV": 4.7}, "plasmonic_quality_−ε1/ε2_at_633_nm": 0.85, "colour_CIELAB": {"L*": 91, "a*": -2, "b*": 1, "C*": 2}, "sunlight_absorbed_by_an_opaque_piece_percent": 22, "daylight_through_a_10_nm_film_percent": 15, "width_of_hyperbolic_range_eV": 0.0, "absorption_of_a_small_sphere_in_water_um2_per_um3": {"400 to 700 nm": 9.2, "700 to 1350 nm": 2.5}, "mean_interband_ε2_from_800_to_2500_nm": 50}, "structure": {"cell": {"a": 4.37, "c": 26.925}, "sites": [["Cu", "6c", 0, 0, 0.0988], ["Au", "3a", 0, 0, 0], ["Sn", "6c", 0, 0, 0.2009], ["Sn", "6c", 0, 0, 0.3843]], "relaxed_in": "r²SCAN", "starting_structure": "a calculated one from the Alexandria database"}, "ground_state": {"method": "r²SCAN", "program": "dft", "energy_above_hull_meV_per_atom": 35, "magnetic_order": "none"}, "notes_on_the_results": {"notes": ["The free electrons' plasma energy is 7.32 eV (7.6 across c and 6.7 along c). The plasmon is given for light polarised across c, where the crystal conducts best. With the transitions between bands, the lowest plasmon lies at 13.66 eV, where that polarisation's ε₁ rises through zero and ε₂, with the free electrons' part, is 0.68.", "For light polarised across c, the ε₂ of the transitions between bands is already over 1 at 0.3 eV, the lowest energy that is looked at, so no onset is given. A clear window, in which it stays under 1 just above the plasmon, is looked for only where the plasmon lies under 5 eV.", "At 633 nm, depending on the polarisation, it reflects 75% across c and 78% along c, a contrast of 3 points.", "The absorption of a small sphere of it in water has no strong, clear peak between 0.5 and 5 eV, but rises to 112 μm² per μm³ by 5 eV. The sphere's plasmon needs ε₁ near −3.5 and a small ε₂."]}, "run_times": {"this_property": ["r²SCAN single point with independent-particle optics (7 atoms, 400 k-points, 101 bands, k·p interpolation between the k-points): 81 s on 4 vCPUs (AMD EPYC)."]}}